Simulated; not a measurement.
{"formula": "Ni2Au2In", "space_group": "Imma", "property": "Bader charges", "method": {"name": "r²SCAN, with Bader's analysis of the density", "program": "our DFT code", "known_error": "In our tests on over 100 crystals, our DFT code's and VASP's mean charges of an element differed by 0.01 e in the median, and by about 0.3 e at most, in perchlorates, where our DFT code's match a calculation with all the electrons."}, "notes": ["Sites are numbered by element in the order of the structure's list, and are given only where an element's atoms differ by 0.05 e or more.", "A Bader charge is not an oxidation state: in a salt it's usually smaller, and in an alloy it also counts how the atoms share the space.", "Our own script averages the atoms' charges, and gives any maximum of the density on a bond between two like atoms of a non-metal or metalloid to those atoms.", "Electrons between the atoms, as in an electride, count as an atom's unless the density has a maximum there.", "The values leave out spin–orbit coupling."], "structure": {"cell": {"a": 4.402, "b": 5.656, "c": 12.606}, "sites": [["Ni", "8h", 0, 0.0081, 0.181], ["Au", "4e", 0, 0.25, 0.6469], ["Au", "4e", 0, 0.25, 0.9967], ["In", "4e", 0, 0.25, 0.3642]], "relaxed_in": "r²SCAN", "starting_structure": "a calculated one from the Alexandria database"}, "values": {"mean_charges_e": {"Ni": 0.08, "Au": -0.44, "In": 0.72}, "charges_of_unlike_sites_e": {"Au1": -0.49, "Au2": -0.39}, "mean_basin_volumes_Å3": {"Ni": 11.6, "Au": 19.7, "In": 15.8}}, "ground_state": {"method": "r²SCAN", "program": "our DFT code", "energy_above_hull_meV_per_atom": 61, "magnetic_order": "none"}, "run_times": {"this_property": ["Our DFT code, r²SCAN single point with Bader charges (10 atoms, 576 k-points): 46 s on 4 vCPUs (AMD EPYC)."]}}